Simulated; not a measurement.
{"formula": "Dy2Pd2Cd", "space_group": "P4/mbm", "property": "Raman spectrum", "method": {"name": "harmonic modes at Γ, from force constants by perturbation theory in r²SCAN", "program": "Our DFT code, with our own scripts for the modes and their symmetries", "known_error": "In our tests on 8 metals, half of 23 measured Raman lines were met within 2.1%, but three were 13 to 15% off."}, "notes": ["The lines' areas aren't calculated.", "The k-points can move a metal's low modes far: in our tests a denser mesh raised one by half in one metal, and made a large imaginary one real in another.", "Our tests of these vibrations against measurement had no crystal with a partly filled 4f shell in the core.", "The remaining notes are on the crystal's structure and ground state.", "Dy is calculated as trivalent, with its 4f electrons held in the core, so their moment and levels are left out. Its PAW file is pslibrary's, regenerated with an added f projector that was set by agreement with VASP."], "caution": "Some of these results are doubtful; see the notes after them.", "structure": {"cell": {"a": 7.652, "c": 3.695}, "sites": [["Dy", "4g", 0.1724, 0.6724, 0], ["Pd", "4h", 0.3711, 0.8711, 0.5], ["Cd", "2b", 0, 0, 0.5]], "relaxed_in": "r²SCAN", "starting_structure": "a calculated one from the Materials Project"}, "values": {"lines_allowed_by_symmetry": 8, "strongest_line_cm-1": null, "strongest_line_percent_of_area": null, "strongest_line_efficiency_1e-9_per_cm_per_sr": null, "total_efficiency_1e-9_per_cm_per_sr": null, "lines": [{"frequency_cm-1": 54, "symmetry": "B1g", "kinetic_energy_and_motion": "Dy 55%, Pd 45%"}, {"frequency_cm-1": 75, "symmetry": "A1g", "kinetic_energy_and_motion": "Dy 82%, Pd 18%"}, {"frequency_cm-1": 76, "symmetry": "Eg", "kinetic_energy_and_motion": "Dy 64%, Pd 36%"}, {"frequency_cm-1": 80, "symmetry": "B1g", "kinetic_energy_and_motion": "Pd 55%, Dy 45%"}, {"frequency_cm-1": 110, "symmetry": "Eg", "kinetic_energy_and_motion": "Pd 64%, Dy 36%"}, {"frequency_cm-1": 128, "symmetry": "B2g", "kinetic_energy_and_motion": "Dy 100%"}, {"frequency_cm-1": 152, "symmetry": "B2g", "kinetic_energy_and_motion": "Pd 100%"}, {"frequency_cm-1": 157, "symmetry": "A1g", "kinetic_energy_and_motion": "Pd 82%, Dy 18%"}], "optical_modes_by_where_symmetry_allows_them": {"Raman": "2A1g + 2B1g + 2B2g + 2Eg", "infrared": "2A2u + 5Eu", "neither Raman nor infrared": "A1u + 2A2g + 2B1u"}}, "ground_state": {"method": "r²SCAN", "program": "our DFT code", "energy_above_hull_meV_per_atom": 0, "magnetic_order_without_4f_moments": "none"}, "notes_on_the_results": {"notes": ["In r²SCAN the crystal has no gap, so any laser would be in resonance.", "The lowest frequency is too near zero to tell whether the crystal would distort, since for such a vibration a real one under 20 cm⁻¹ can't be told from an imaginary one.", "A separate calculation of its harmonic spectrum, by frozen waves, found no imaginary mode at its own wavevectors."]}, "run_times": {"this_property": ["Our DFT code, r²SCAN DFPT Γ-point phonons with their ground state (10 atoms, 400 k-points): 9.8 min on 16 vCPUs (Intel Xeon)."]}}